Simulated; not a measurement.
{"formula": "Mn2Pd3Ag", "space_group": "P4/mmm", "property": "altermagnetism and spin splitting", "method": {"name": "r²SCAN", "program": "dft", "known_error": "Its classing of a given order agreed with a second analysis for all 137 antiferromagnets in our tests, so it is as sure as the calculated order and structure."}, "notes": ["In the calculated order, spins are opposed in all of the Mn–Mn pairs at 2.87 Å and in none at 3.63 Å. The real crystal's pattern can be another.", "The remaining notes are on the crystal's structure and ground state.", "r²SCAN can give a metal moments that are too large, or that the real one lacks, and can choose the wrong order.", "r²SCAN's large moments on Mn made several metals' volumes over 5% too large in our tests."], "structure": {"cell": {"a": 2.865, "c": 11.105}, "sites": [["Mn", "2g", 0, 0, 0.1634], ["Pd", "1c", 0.5, 0.5, 0], ["Pd", "2h", 0.5, 0.5, 0.3179], ["Ag", "1b", 0, 0, 0.5]], "relaxed_in": "r²SCAN", "starting_structure": "a calculated one from the Alexandria database"}, "values": {"is_altermagnet": false, "largest_spin_moment_within_a_sphere_μB": 4.09}, "ground_state": {"method": "r²SCAN", "program": "dft", "energy_above_hull_meV_per_atom": 5, "magnetic_order": "antiferromagnetic"}, "notes_on_the_results": {"notes": ["It isn't an altermagnet, since a translation takes one spin's atoms to the other's, which makes the two spins' bands the same at every k-point. None of the orders that were searched is one."]}}